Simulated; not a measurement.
{"formula": "HgCN2", "space_group": "P2_1/c", "property": "surface energy and band edges", "of": {"face": "(0 1 1)", "termination": "Hg, with N at 0.77 Å, C at 1.01 Å and N at 1.32 Å beneath it as cut"}, "method": {"name": "r²SCAN+rVV10 on a slab, with HSE06 for the band edges that are marked so", "program": "dft", "known_error": "In our tests on ten faces, ionisation energies were on average 0.4 eV off in HSE06 and 0.8 in r²SCAN, and up to 1.1 and 1.7 too low (MgO), and seven faces' affinities 0.3 and 0.4 eV off on average, and up to 0.9 and 1.2; the surface energy is untested."}, "notes": ["The band edges are the crystal's own, and leave out the face's states in the gap.", "Layers, chains or molecules can stay where the learned potential left them, with forces under the limit, so the outer atoms' moves are unsure.", "The cut isn't flat, but goes round some atoms.", "The slab is bare and stoichiometric. A learned potential (PET-OMat) chose its cut and starting positions, from which r²SCAN+rVV10 relaxed it, with its middle held. A reconstruction may have been missed.", "The values leave out spin–orbit coupling.", "The remaining notes are on the crystal's structure and ground state.", "The gap in r²SCAN+rVV10 is typically 20 to 30% too narrow, by our tests."], "caution": "Some of these results are doubtful; see the notes after them.", "values": {"surface_energy_J_per_m2": 0.51, "ionisation_energy_eV": 5.87, "electron_affinity_eV": 3.67, "ionisation_energy_hse06_eV": 6.36, "electron_affinity_hse06_eV": 3.15, "gap_at_face_eV": 2.06, "empty_surface_states_below_conduction_bottom_eV": 0.14, "tensile_surface_stress_averaged_over_directions_N_per_m": -0.2, "outer_atoms_move_out_from_slab_middle_A": {"Hg": -0.81}}, "structure": {"cell": {"a": 5.488, "b": 6.997, "c": 6.725, "beta": 111.48}, "sites": [["Hg", "4e", 0.0075, 0.1138, 0.2557], ["C", "4e", 0.434, 0.6386, 0.7753], ["N", "4e", 0.1835, 0.6385, 0.7086], ["N", "4e", 0.3344, 0.1365, 0.6702]], "relaxed_in": "r²SCAN+rVV10", "starting_structure": "a calculated one from the Materials Project", "slab": {"atoms": 80, "thickness_A": 23.3, "surface_cell": {"a": 5.49, "b": 9.86, "gamma": 107.9}}}, "ground_state": {"method": "r²SCAN+rVV10", "program": "dft", "energy_above_hull_meV_per_atom": 439, "magnetic_order": "none"}, "notes_on_the_results": {"notes": ["Relaxing moves Hg atoms by up to 1.6 Å, so the values are of a face that has rearranged, and may no longer end as it was cut.", "The cut breaks 3.9 Hg–N (2.09 Å) bonds per nm², besides 11.6 Hg–N (2.71 to 2.91 Å) contacts, for the two new faces together.", "The remaining notes are on the crystal's structure and ground state.", "Another structure of this formula, one from the Materials Project in space group Pbca, lies 29 meV per atom below the crystal."]}, "run_times": {"this_property": ["The learned potential PET-OMat, first guess at the structure, which DFT may not use (16 atoms): 11 s on 4 vCPUs (AMD EPYC).", "The learned potential PET-OMat, screening and relaxations of candidate slabs, 3 runs (at most 128 atoms): from 3.3 min (1 face) to 11 min (15 faces) on 16 vCPUs (AMD EPYC), summing to 18 min.", "r²SCAN+rVV10 relaxation in a fixed cell, 6 runs (cell with vacuum): from 26 s (32 atoms, 9 k-points, 8 steps) to 95 s (48 atoms, 9 k-points, 27 steps) on 16 vCPUs (AMD EPYC), summing to 5.4 min.", "r²SCAN+rVV10 single point, 8 runs (cell with vacuum): from 11 s (32 atoms, 6 k-points) to 41 s (80 atoms, 12 k-points) on 16 vCPUs (AMD EPYC), summing to 2.7 min.", "r²SCAN+rVV10 single point, 4 runs: from 8 s (16 atoms, 48 k-points) to 23 s (32 atoms, 6 k-points, cell with vacuum) on 4 vCPUs (AMD EPYC), summing to 51 s.", "r²SCAN+rVV10 single point with band energies, 3 runs (12 k-points, cell with vacuum): from 33 s (48 atoms, bands at 29 k-points) to 70 s (80 atoms, bands at 22 k-points) on 16 vCPUs (AMD EPYC), summing to 2.9 min.", "r²SCAN+rVV10 single point with band energies, 2 runs (16 atoms, bands at 1 k-point): 7 s (40 k-points) and 8 s (36 k-points) on 4 vCPUs (AMD EPYC).", "HSE06 single point with band energies (16 atoms, 40 k-points, bands at 3 k-points): 31 s on 16 vCPUs (AMD EPYC).", "HSE06 single point, 3 runs (6 k-points, cell with vacuum): from 3.9 min (32 atoms) to 18 min (48 atoms) on 16 vCPUs (AMD EPYC), summing to 26 min.", "Together these used 15 vCPU-hours.", "These runs were for 3 cuts of its faces together."]}}